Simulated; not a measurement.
{"formula": "CsCdBr3", "space_group": "P6_3/mmc", "property": "phonon spectrum", "method": {"name": "harmonic phonons by finite displacements in r²SCAN+rVV10", "program": "The DFT code for the forces and phonopy 4.13 for the interpolation, with our own scripts for the force constants and sums", "known_error": "In our tests of r²SCAN on insulators without moments, the highest optical frequency at Γ, without any longitudinal shift, was typically 1.3% from the measured one (91 crystals) and the entropy at 298 K 1.2% (62), with nine in ten within about 6 and 4%, but one soft polar mode was 30% too low."}, "notes": ["The force constants are from frozen waves at 4 distinct wavevectors, on a superlattice that is at least 13 Å across.", "The LO–TO splitting is from Born charges and ε∞ found by perturbation theory with r²SCAN.", "The sums over the modes are given whether or not the crystal survives to each temperature, and leave out anharmonicity and thermal expansion.", "An instability between the calculated wavevectors could be missed, as could a weak one to a uniform strain.", "The Debye temperature is that of a Debye spectrum with the same mean frequency, and can lie far from the usual one, which rests on the sound waves.", "The dispersion's lines are in the reciprocal axes of the conventional cell, and run from Γ up to the wave that doubles the primitive cell. A point with * is interpolated, which is least sure for the lowest branches, and can make a real mode imaginary. At ζ = 0 the longitudinal modes have their shift for that direction.", "The remaining notes are on the crystal's structure and ground state.", "The gap of a halide in r²SCAN+rVV10 is typically 25 to 35% too narrow, by our tests."], "caution": "Some of these results are doubtful; see the notes after them.", "values": {"has_imaginary_modes": null, "highest_frequency_cm-1": 187, "optical_frequencies_at_gamma_cm-1": [34, 34, 36, 42, 42, 52, 52, 54, 54, 61, 62, 62, 78, 78, 88, 88, 102, 110, 110, 110, 119, 119, 130, 156, 156, 161, 187], "frequencies_at_zone_boundary_cm-1": {"M": [8, 28, 30, 33, 36, 47, 51, 51, 53, 54, 55, 59, 61, 66, 72, 78, 82, 83, 90, 98, 108, 109, 120, 121, 128, 129, 155, 156, 174, 182], "A": [25, 25, 25, 25, 36, 36, 49, 49, 49, 49, 51, 51, 71, 71, 77, 77, 77, 77, 92, 92, 92, 92, 142, 142, 142, 142, 143, 143, 175, 175], "L": [31, 31, 34, 34, 45, 45, 47, 47, 52, 52, 64, 64, 68, 68, 71, 71, 77, 77, 92, 92, 101, 101, 136, 136, 141, 141, 152, 152, 165, 165]}, "dispersion_cm-1": {"(ζ, 0, 0)": {"ζ = 0": [0, 0, 0, 34, 34, 36, 42, 42, 52, 54, 54, 61, 61, 62, 62, 78, 78, 88, 96, 102, 110, 110, 110, 119, 119, 130, 156, 161, 176, 187], "ζ = 1/4*": [6, 18, 32, 32, 33, 39, 44, 45, 54, 54, 54, 61, 62, 64, 65, 78, 80, 86, 94, 99, 109, 109, 119, 119, 120, 130, 156, 158, 176, 184], "ζ = 1/2": [8, 28, 30, 33, 36, 47, 51, 51, 53, 54, 55, 59, 61, 66, 72, 78, 82, 83, 90, 98, 108, 109, 120, 121, 128, 129, 155, 156, 174, 182]}, "(ζ, ζ, 0)": {"ζ = 0": [0, 0, 0, 34, 34, 36, 42, 42, 52, 54, 54, 61, 61, 62, 62, 78, 78, 88, 96, 102, 110, 110, 110, 119, 119, 130, 156, 161, 176, 187], "ζ = 1/3*": [9, 31, 31, 37, 39, 39, 54, 54, 54, 54, 55, 57, 64, 64, 71, 78, 78, 88, 88, 97, 109, 117, 117, 120, 120, 129, 154, 169, 169, 178], "ζ = 1/2": [8, 28, 30, 33, 36, 47, 51, 51, 53, 54, 55, 59, 61, 66, 72, 78, 82, 83, 90, 98, 108, 109, 120, 121, 128, 129, 155, 156, 174, 182]}, "(0, 0, ζ)": {"ζ = 0": [0, 0, 0, 34, 36, 42, 42, 43, 52, 52, 54, 54, 61, 62, 62, 78, 78, 88, 88, 102, 110, 110, 119, 119, 130, 156, 156, 157, 161, 187], "ζ = 1/4*": [12, 12, 31, 34, 38, 38, 41, 47, 50, 50, 51, 51, 58, 66, 66, 82, 82, 90, 90, 93, 99, 99, 130, 130, 134, 152, 152, 152, 166, 184], "ζ = 1/2": [25, 25, 25, 25, 36, 36, 49, 49, 49, 49, 51, 51, 71, 71, 77, 77, 77, 77, 92, 92, 92, 92, 142, 142, 142, 142, 143, 143, 175, 175]}}, "density_of_states": {"bin_width_cm-1": 10, "percent_of_modes": [0, 1, 4, 11, 10, 13, 8, 7, 6, 8, 4, 2, 4, 7, 3, 5, 3, 3, 1]}, "mean_frequency_cm-1": 84, "mean_frequency_by_element_cm-1": {"Cs": 43, "Cd": 98, "Br": 93}, "debye_temperature_of_the_mean_frequency_K": 161, "widest_gap_cm-1": 0, "zero_point_energy_meV_per_atom": 15.6, "vibrational_free_energy_meV_per_atom": {"50 K": 13, "100 K": 3, "200 K": -33, "298 K": -81, "600 K": -272, "1000 K": -585}, "vibrational_entropy_J_per_K_mol_atoms": {"50 K": 12.6, "100 K": 25.8, "200 K": 41.8, "298 K": 51.5, "600 K": 68.8, "1000 K": 81.5}, "isochoric_heat_capacity_J_per_K_mol_atoms": {"50 K": 15.8, "100 K": 21.6, "200 K": 24.0, "298 K": 24.5, "600 K": 24.8, "1000 K": 24.9}, "isochoric_specific_heat_at_298_K_J_per_g_K": 0.253, "mean_on_site_force_constant_N_per_m": {"Cs": 16, "Cd": 80, "Br": 49}, "rms_displacement_along_one_axis_at_298_K_Å": null, "rms_displacement_along_one_axis_at_0_K_Å": null, "rms_displacement_by_axis_at_298_K_Å": null}, "structure": {"cell": {"a": 7.637, "c": 6.656}, "sites": [["Cs", "2c", "1/3", "2/3", 0.25], ["Cd", "2a", 0, 0, 0], ["Br", "6h", 0.8321, 0.6642, 0.25]], "relaxed_in": "r²SCAN+rVV10", "starting_structure": "a measured one from the Crystallography Open Database"}, "ground_state": {"method": "r²SCAN+rVV10", "program": "dft", "energy_above_hull_meV_per_atom": 0, "magnetic_order": "none"}, "notes_on_the_results": {"notes": ["The optical frequencies at Γ are without the shift of the longitudinal modes, which takes none above the highest.", "The zone's boundary is listed only where a wave doubles the cell. The softest mode there has 67% of its kinetic energy on Br and 30% on Cd, and moves the atoms mostly along c.", "The spectrum has no gap wider than 6 cm⁻¹.", "A mode at Γ or on the zone's boundary is too soft, beside the calculation's noise, to be sure of its frequency or that it's real, so the displacements are unsettled and may be far off, and the sums at 50 to 200 K are less sure than the rest.", "The remaining notes are on the crystal's structure and ground state.", "The crystal's relaxation began in space group P6_3mc with 10 atoms in the primitive cell, and ended within 0.03 Å of the higher symmetry of space group P6_3/mmc."]}, "run_times": {"this_property": ["r²SCAN+rVV10 single point, 7 runs (10 atoms, 48 k-points): 14 to 23 s each on 4 vCPUs (AMD EPYC), summing to 2.3 min.", "r²SCAN+rVV10 single point, 13 runs (20 atoms, 24 k-points): 10 to 14 s each on 16 vCPUs (AMD EPYC), summing to 2.7 min.", "r²SCAN DFPT permittivity and Born charges with their ground state (10 atoms, 36 k-points, further k-points of its own for the field's response): 31 s on 4 vCPUs (AMD EPYC).", "phonopy, phonon spectrum and thermal properties from given force constants (10 atoms): 2 s on 4 vCPUs (Intel Xeon).", "phonopy, phonon density of states from given force constants (10 atoms): 1 s on 4 vCPUs (Intel Xeon).", "phonopy, phonon dispersion from given force constants (10 atoms): 1 s on 4 vCPUs (Intel Xeon).", "Together these used 54 vCPU-minutes."]}}